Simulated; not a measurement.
{"material": "amorphous SiO₂/largely crystalline HfO₂ with an oxide layer of 50% La and 50% Tm", "family": "dipole layers between amorphous silica and largely crystalline hafnia", "design": {"dopant": "La", "codopant": "Tm", "share": 50}, "added_cations_1e14_per_cm2": {"La": 3.63, "Tm": 3.63}, "method": "Learned potentials made this structure. NEP89 quenched the two films, and PET-MAD relaxed them, and then, with every mass set to 25 u, melted the middle of the stack at 5000 K, held it at 3200 K for 4.5 ps, cooled it to 1400 K in 9 ps and then to 100 K, and relaxed it. r²SCAN in our DFT code at 500 eV (PAW, Γ point, dipole correction) then relaxed it for up to 12 steps, towards 0.12 eV/Å. Atoms tagged 0 stayed where the potentials put them, and those tagged 2 moved as one body. The undoped stacks' and crystalline oxides' values were calculated beforehand in our DFT code, with the same PAW files. A threshold shift is the vacuum step of a blank, which is the same stack with a layer of HfO₂, less this stack's. The learned potential is poor for open 4f shells, so it melted Lu in place of Tm, and only the DFT relaxation tells the two apart. There Tm is trivalent, with its 4f electrons held in the core, so their levels are left out of the gap.", "check_against_measurements": "This method missed its check: for six elements, differences between mean shifts were 0.32 V off, where 0.25 was allowed and predicting no change gives 0.44. That supports a large change's direction, and not its size. The other quantities are unchecked. No measured shift was compared for Tm.", "limits": "There is no silicon channel, gate metal or fixed charge, and the layer was put at the interface by hand. The potentials have no explicit long-range electrostatics. PET-MAD's energies favour large dipoles more than r²SCAN's do, so it probably exaggerates differences between layers. The slab's free faces can set its gap. The melt's height is fixed by an assumed volume for each oxide, which the added thickness mostly repeats.", "note": "This is one small glass. Its step scatters from glass to glass by 0.6 to 1.2 V, depending on the layer, so only the mean of many is a prediction. A state's shares are as our DFT code divides it among the atoms, and another division would give other shares.", "caution": "Some of these results are doubtful; see the notes after them.", "zero_of_the_shifts": "The blank only adds HfO₂ to HfO₂, which should shift nothing, yet its vacuum step lies 0.26 ± 0.05 V from that of the stack with no layer, for an unknown cause. So the zero of these shifts is unsure by about that much, and those from the blank were mostly more negative than the measured ones.", "threshold_shift_of_all_cells_V": {"mean": -0.441, "standard_error": 0.075, "cells": 128, "mean_from_the_stack_with_no_layer": -0.177}, "r2SCAN": {"vacuum_step_hafnia_less_silica_eV": -1.361, "slab_gap_eV": 3.763, "highest_filled_state_shares": {"Si": 0.03, "O": 0.95, "Hf": 0.01, "La": 0.0, "Tm": 0.01}, "lowest_empty_state_shares": {"Si": 0.0, "O": 0.4, "Hf": 0.6, "La": 0.0, "Tm": 0.0}, "threshold_shift_V": -0.731, "largest_force_left_eV_per_angstrom": 0.275, "dopants": {"La": {"effective_coordination_number": 6.49, "oxygen_bond_angstrom": 2.502, "share_of_its_oxygens_on_Si": 0.33, "share_of_its_oxygens_on_Hf": 0.75}, "Tm": {"effective_coordination_number": 4.71, "oxygen_bond_angstrom": 2.201, "share_of_its_oxygens_on_Si": 0.75, "share_of_its_oxygens_on_Hf": 0.4}}, "Si_O_Si_bridges": 39, "oxygens_on_one_Si": 18, "O_O_bonds": 0}, "structure_from_the_learned_potentials": {"cell_angstrom": [10.5, 10.5, 29.0], "elements": "Si O Si Si Si O O O O Si O O Si O O O O O Si O O Si O O Si Si O Si O Si O O O O Si O O Si O Si O O O Si Si O Si Si Si O Si O O O Si O O O O O O O O Si O O O O O Si O O O Hf Hf Hf Hf Hf Hf O Hf O Hf O O O O O Hf Hf O O O O Hf O O O Hf O O O O O Hf O O O O Hf Hf Hf Hf O O O O O O O O Hf O Hf O O O Hf O O O O Hf O O O O Hf O Hf O O Hf O O O La O O O Tm O La O O O O La Tm La Tm O Tm O", "tags": "11110110001110111110001100100110001001000111100100111100011001000011011112122121111121212221122221111212121121221211221111211221112211222222122211111111111111111111", "positions_angstrom": [[8.386, 8.864, 11.905], [0.26, 2.003, 11.95], [10.115, 3.438, 16.593], [2.39, 7.555, 9.478], [8.864, 7.868, 6.297], [8.246, 1.895, 11.958], [1.839, 6.446, 10.54], [5.533, 2.681, 6.634], [7.373, 4.471, 5.994], [2.384, 2.802, 8.85], [5.77, 1.673, 12.881], [9.231, 3.766, 10.308], [5.516, 4.828, 11.632], [10.433, 10.126, 8.525], [4.48, 8.388, 12.087], [9.102, 1.198, 9.8], [8.768, 8.308, 10.398], [3.406, 1.689, 9.687], [7.793, 7.511, 9.353], [9.747, 3.645, 5.346], [7.304, 3.575, 8.438], [9.928, 2.061, 5.726], [8.147, 9.904, 14.728], [8.139, 7.701, 12.983], [4.35, 5.27, 8.754], [6.373, 3.944, 7.145], [2.403, 9.027, 10.125], [0.784, 9.171, 7.513], [3.167, 4.187, 8.635], [1.358, 6.352, 12.113], [2.037, 5.181, 13.002], [6.188, 0.344, 5.616], [8.029, 0.079, 7.461], [1.421, 7.861, 8.199], [9.504, 2.267, 10.974], [2.064, 2.247, 7.387], [4.922, 0.519, 7.968], [6.695, 2.185, 11.687], [10.311, 8.581, 6.376], [8.949, 4.845, 6.127], [3.718, 6.763, 8.834], [4.431, 4.226, 12.634], [6.927, 9.586, 11.742], [8.552, 4.483, 9.016], [4.867, 0.95, 9.527], [1.906, 10.106, 6.83], [2.13, 1.106, 6.253], [9.672, 9.703, 14.16], [5.07, 1.144, 6.468], [5.334, 5.141, 7.486], [5.631, 8.905, 11.021], [6.072, 6.189, 12.265], [4.827, 10.069, 10.294], [8.019, 5.906, 9.665], [7.746, 10.481, 5.855], [3.649, 1.097, 5.67], [9.071, 6.394, 5.622], [5.14, 4.911, 10.093], [6.051, 1.823, 10.216], [9.815, 1.931, 7.355], [0.899, 1.515, 5.255], [9.635, 9.749, 12.497], [9.45, 4.824, 7.684], [9.256, 0.728, 8.293], [8.181, 7.773, 7.782], [7.981, 8.925, 5.415], [6.834, 3.852, 11.724], [0.112, 0.148, 15.048], [8.751, 1.072, 5.138], [3.053, 9.033, 12.806], [6.279, 7.908, 9.858], [1.115, 2.51, 9.729], [10.153, 7.304, 18.307], [6.925, 9.142, 23.433], [5.437, 2.07, 17.82], [8.675, 6.558, 22.334], [5.173, 1.306, 22.331], [3.406, 0.464, 19.482], [5.173, 6.556, 22.335], [8.139, 5.595, 14.542], [3.343, 4.214, 19.83], [5.276, 0.954, 20.137], [6.982, 4.672, 19.76], [3.49, 9.006, 14.385], [1.672, 10.437, 23.802], [8.573, 9.087, 19.791], [10.428, 5.149, 21.855], [3.868, 7.918, 16.794], [10.424, 9.145, 23.434], [1.673, 6.556, 22.338], [10.421, 10.399, 21.85], [1.399, 6.643, 20.282], [5.441, 4.585, 15.133], [3.422, 10.394, 21.847], [10.424, 3.893, 23.436], [6.925, 2.419, 22.044], [1.672, 2.743, 23.859], [10.362, 4.746, 17.497], [4.797, 2.84, 14.182], [0.329, 9.926, 17.712], [5.277, 3.867, 20.294], [8.675, 7.994, 23.861], [5.51, 1.899, 15.859], [5.173, 10.435, 23.804], [7.221, 4.59, 16.083], [10.425, 7.675, 22.043], [10.297, 2.113, 17.626], [7.656, 6.317, 16.956], [8.672, 10.435, 23.808], [4.362, 7.612, 18.623], [8.675, 1.307, 22.333], [3.424, 9.142, 23.432], [7.12, 10.445, 19.714], [1.674, 7.996, 23.862], [8.973, 3.865, 19.692], [3.008, 2.323, 14.256], [6.926, 10.392, 21.848], [3.423, 7.669, 22.046], [8.757, 1.214, 20.233], [8.61, 6.312, 20.156], [1.27, 3.862, 19.79], [8.043, 7.632, 15.241], [10.423, 2.427, 22.041], [10.43, 5.54, 19.393], [2.526, 10.466, 12.388], [6.925, 7.669, 22.044], [8.671, 5.185, 23.805], [10.348, 2.391, 19.612], [6.149, 6.448, 19.308], [10.066, 8.182, 14.766], [5.174, 2.743, 23.858], [3.42, 5.142, 21.852], [7.879, 7.605, 18.603], [6.092, 8.873, 18.812], [6.921, 5.143, 21.85], [3.423, 2.42, 22.044], [5.172, 5.184, 23.808], [3.422, 3.891, 23.435], [8.675, 2.744, 23.861], [1.671, 1.308, 22.33], [1.546, 1.076, 20.156], [5.174, 7.994, 23.858], [6.924, 3.891, 23.433], [1.674, 5.186, 23.814], [3.002, 8.982, 19.309], [3.603, 2.531, 18.709], [0.466, 8.94, 19.85], [4.245, 0.303, 17.657], [6.084, 7.783, 14.965], [8.165, 8.819, 16.96], [9.099, 0.352, 16.721], [7.142, 0.926, 17.948], [5.233, 9.775, 15.789], [0.459, 3.426, 15.258], [3.565, 5.787, 18.759], [2.017, 7.744, 12.784], [8.554, 3.127, 16.13], [4.437, 6.515, 14.028], [1.354, 3.204, 13.484], [1.265, 8.55, 16.376], [1.586, 0.45, 10.642], [10.282, 6.115, 12.138], [8.309, 5.669, 12.459], [6.473, 3.856, 17.9]]}, "structure_after_r2SCAN": {"cell_angstrom": [10.5, 10.5, 29.0], "elements": "Si O Si Si Si O O O O Si O O Si O O O O O Si O O Si O O Si Si O Si O Si O O O O Si O O Si O Si O O O Si Si O Si Si Si O Si O O O Si O O O O O O O O Si O O O O O Si O O O Hf Hf Hf Hf Hf Hf O Hf O Hf O O O O O Hf Hf O O O O Hf O O O Hf O O O O O Hf O O O O Hf Hf Hf Hf O O O O O O O O Hf O Hf O O O Hf O O O O Hf O O O O Hf O Hf O O Hf O O O La O O O Tm O La O O O O La Tm La Tm O Tm O", "tags": "11110110001110111110001100100110001001000111100100111100011001000011011112122121111121212221122221111212121121221211221111211221112211222222122211111111111111111111", "positions_angstrom": [[8.396, 8.81, 11.837], [0.18, 2.076, 11.952], [9.794, 3.211, 16.32], [2.406, 7.598, 9.475], [8.864, 7.868, 6.297], [8.152, 1.805, 11.962], [1.844, 6.537, 10.592], [5.533, 2.681, 6.634], [7.373, 4.471, 5.994], [2.384, 2.802, 8.85], [5.648, 1.565, 12.828], [9.155, 3.758, 10.348], [5.452, 4.773, 11.618], [10.433, 10.126, 8.525], [4.401, 8.307, 11.982], [9.079, 1.198, 9.795], [8.784, 8.32, 10.319], [3.386, 1.662, 9.667], [7.789, 7.492, 9.33], [9.747, 3.645, 5.346], [7.304, 3.575, 8.438], [9.928, 2.061, 5.726], [8.114, 9.923, 14.579], [8.303, 7.564, 12.842], [4.35, 5.27, 8.754], [6.373, 3.944, 7.145], [2.41, 9.093, 10.073], [0.784, 9.171, 7.513], [3.167, 4.187, 8.635], [1.412, 6.5, 12.179], [2.28, 5.562, 13.182], [6.188, 0.344, 5.616], [8.029, 0.079, 7.461], [1.421, 7.861, 8.199], [9.398, 2.242, 11.01], [2.064, 2.247, 7.387], [4.922, 0.519, 7.968], [6.603, 2.13, 11.69], [10.311, 8.581, 6.376], [8.949, 4.845, 6.127], [3.718, 6.763, 8.834], [4.284, 4.061, 12.414], [6.906, 9.462, 11.76], [8.547, 4.472, 9.011], [4.843, 0.921, 9.525], [1.906, 10.106, 6.83], [2.13, 1.106, 6.253], [9.646, 9.726, 14.048], [5.07, 1.144, 6.468], [5.334, 5.141, 7.486], [5.614, 8.831, 10.992], [6.041, 6.097, 12.288], [4.873, 10.027, 10.259], [8.053, 5.899, 9.678], [7.746, 10.481, 5.855], [3.649, 1.097, 5.67], [9.071, 6.394, 5.622], [5.205, 4.932, 10.05], [6.021, 1.814, 10.187], [9.815, 1.931, 7.355], [0.899, 1.515, 5.255], [9.62, 9.746, 12.388], [9.45, 4.824, 7.684], [9.256, 0.728, 8.293], [8.181, 7.773, 7.782], [7.981, 8.925, 5.415], [6.773, 3.784, 11.747], [0.058, 0.282, 14.848], [8.751, 1.072, 5.138], [3.074, 9.108, 12.696], [6.275, 7.849, 9.828], [1.119, 2.56, 9.74], [9.504, 6.991, 18.205], [6.444, 8.794, 23.134], [4.996, 1.982, 17.716], [8.194, 6.21, 22.036], [4.691, 0.959, 22.033], [2.925, 0.165, 19.142], [4.692, 6.208, 22.037], [8.137, 5.444, 14.403], [2.843, 3.926, 19.512], [4.788, 0.639, 19.809], [6.583, 4.377, 19.47], [3.532, 9.107, 14.267], [1.19, 10.089, 23.504], [8.074, 8.78, 19.622], [9.947, 4.802, 21.556], [3.827, 7.543, 16.386], [9.943, 8.797, 23.135], [1.192, 6.209, 22.04], [9.939, 10.051, 21.551], [0.961, 6.29, 19.984], [5.375, 4.409, 14.908], [2.94, 10.046, 21.549], [9.943, 3.545, 23.137], [6.444, 2.072, 21.745], [1.19, 2.395, 23.561], [9.61, 4.517, 17.246], [4.531, 2.727, 14.028], [0.054, 9.787, 17.491], [4.843, 3.445, 19.75], [8.194, 7.646, 23.562], [5.051, 1.776, 15.764], [4.692, 10.087, 23.506], [7.125, 4.376, 15.843], [9.944, 7.327, 21.745], [10.047, 1.944, 17.388], [7.253, 6.18, 16.677], [8.19, 10.088, 23.51], [3.975, 7.269, 18.263], [8.194, 0.959, 22.035], [2.943, 8.795, 23.134], [6.667, 10.147, 19.43], [1.192, 7.649, 23.564], [8.533, 3.529, 19.501], [2.682, 2.492, 14.097], [6.444, 10.045, 21.55], [2.942, 7.321, 21.748], [8.292, 0.898, 19.911], [8.068, 5.949, 19.921], [0.801, 3.578, 19.478], [8.068, 7.481, 15.086], [9.942, 2.079, 21.742], [9.913, 5.228, 19.166], [2.675, 10.587, 12.289], [6.443, 7.322, 21.746], [8.189, 4.837, 23.507], [9.929, 2.069, 19.383], [5.674, 6.171, 19.08], [10.054, 8.283, 14.755], [4.692, 2.395, 23.559], [2.939, 4.794, 21.554], [7.453, 7.33, 18.367], [5.638, 8.631, 18.436], [6.44, 4.796, 21.551], [2.942, 2.072, 21.746], [4.69, 4.836, 23.509], [2.941, 3.543, 23.137], [8.194, 2.396, 23.563], [1.19, 0.961, 22.032], [1.092, 0.778, 19.896], [4.693, 7.646, 23.56], [6.443, 3.543, 23.135], [1.192, 4.838, 23.516], [2.577, 8.658, 18.86], [3.043, 2.218, 18.422], [0.041, 8.592, 19.475], [3.641, 0.042, 17.274], [6.192, 7.846, 14.644], [7.777, 8.717, 16.785], [8.85, 0.213, 16.542], [6.628, 0.673, 17.674], [5.468, 9.651, 15.873], [0.275, 3.477, 15.118], [3.141, 5.447, 18.402], [1.797, 8.043, 12.688], [8.318, 2.734, 15.751], [4.405, 6.511, 14.107], [1.173, 3.593, 13.309], [1.672, 9.344, 15.942], [1.538, 0.515, 10.653], [10.461, 5.774, 12.262], [8.324, 5.523, 12.309], [6.268, 3.599, 17.593]]}, "notes_on_the_results": {"known_limit": "Where our DFT code holds a lanthanide's 4f shell in the core, it uses pslibrary's PAW files with an added f projector. That projector was set by agreement with VASP, so a repeat in VASP isn't wholly independent. "}, "run_times": ["melt and quench of 2 cells with the learned potential PET-MAD, 64 runs (164 atoms): 2,121 to 5,505 s each on 4 vCPUs (AMD EPYC, Intel Xeon).", "r²SCAN relaxation in our DFT code, 128 runs (164 atoms): 119 to 1,366 s each on 16 vCPUs (AMD EPYC, Intel Xeon).", "HSE06 single point in our DFT code, 4 runs (164 atoms): 464 to 1,400 s each on 16 vCPUs (AMD EPYC, Intel Xeon)."]}